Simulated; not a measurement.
{"formula": "Mg7Si4O14(OH)2", "space_group": "C2", "property": "relaxed structure and ground state", "method": {"name": "revPBE", "program": "dft", "in_general": "The crystal is relaxed with density functional theory in a plane-wave PAW code, using revPBE, a GGA functional, with spin. DFT starts from a learned potential's guess (PET-MAD or PET-OMat) where that lies near the starting structure, and from the starting structure too where the guess goes far. A few collinear magnetic orders are tried wherever a moment survives, and the relaxation keeps the starting symmetry unless such an order lowers it. All this is at 0 K, for perfectly ordered crystals, without zero-point energy, spin–orbit coupling, a Hubbard U or long-range dispersion forces.", "caveats": ["Real hydrous wadsleyite has its Mg vacancies mostly on one site, at random, with H on the O beside them. This is an ordered model of it."]}, "structure": {"cell": {"a": 10.436, "b": 11.827, "c": 5.767, "beta": 126.4}, "sites": [["Mg", "2a", 0, 0, 0], ["Mg", "2a", 0, 0.2714, 0], ["Mg", "2b", 0, -0.0093, 0.5], ["Mg", "4c", 0.2188, 0.6362, 0.9786], ["Mg", "4c", 0.2231, 0.3802, -0.0602], ["H", "4c", 0.0657, 0.1664, 0.4077], ["Si", "4c", 0.1385, 0.5077, 0.3823], ["Si", "4c", 0.1363, 0.7627, 0.3916], ["O", "4c", 0.0124, 0.4039, 0.2528], ["O", "4c", 0.0073, 0.8691, 0.2564], ["O", "4c", 0.0201, 0.1286, 0.7709], ["O", "4c", 0.0377, 0.6349, 0.2909], ["O", "4c", 0.2485, 0.5094, 0.2595], ["O", "4c", 0.251, 0.5103, 0.7425], ["O", "4c", 0.2417, 0.7561, 0.2659], ["O", "4c", 0.2489, 0.7618, 0.7515]], "relaxed_in": "revPBE", "starting_structure": "a guess, made by putting two H in place of one Mg in eight in wadsleyite from the Crystallography Open Database", "before_relaxation": {"space_group": "C2", "cell": {"a": 10.033, "b": 11.438, "c": 5.7, "beta": 124.62}, "sites": [["Mg", "2a", 0, 0, 0], ["Mg", "2a", 0, 0.245, 0], ["Mg", "2b", 0, 0, 0.5], ["Mg", "4c", 0.2203, 0.6225, 0.9703], ["Mg", "4c", 0.25, 0.3725, 0], ["H", "4c", 0.0591, 0.1629, 0.3849], ["Si", "4c", 0.1331, 0.4923, 0.3831], ["Si", "4c", 0.1331, 0.7527, 0.3831], ["O", "4c", 0.0054, 0.3827, 0.2554], ["O", "4c", 0.0054, 0.8623, 0.2554], ["O", "4c", 0.0331, 0.1225, 0.7831], ["O", "4c", 0.0331, 0.6225, 0.2831], ["O", "4c", 0.2425, 0.4951, 0.2538], ["O", "4c", 0.2425, 0.4951, 0.7312], ["O", "4c", 0.2425, 0.7499, 0.2538], ["O", "4c", 0.2425, 0.7499, 0.7312]]}}, "values": {"volume_Å3_per_atom": 9.88, "density_g_per_cm3": 3.13, "formation_energy_eV_per_atom": -2.423, "band_gap_eV": 4.23, "least_direct_gap_eV": 4.23, "magnetic_order": "none"}, "notes_on_the_results": {"notes": ["Relaxed Mg₇Si₄O₁₄(OH)₂: space group C2, 29 atoms in the primitive cell, 9.88 Å³ per atom, 3.13 g/cm³", "Neighbours: Mg1 and Mg3 have 6 O at 2.04 to 2.18 Å [MgO₆ octahedron, angles 82 to 99°]. Mg2, Mg4 and Mg5 have 6 O at 2.03 to 2.39 Å [MgO₆ octahedron, uneven bonds, angles 78 to 111°]. H has 1 O at 0.98 Å, and faces 1 O at 2.05 Å (O–H···O 169°). Si1 and Si2 have 4 O at 1.62 to 1.73 Å [SiO₄ tetrahedron, angles 102 to 113°]. O1 and O7 have 1 Si at 1.62 to 1.64 Å and 2 Mg at 2.03 to 2.09 Å. O2 has 1 Si at 1.66 Å and 3 Mg (1 at 2.04, 1 at 2.11 and 1 at 2.39 Å). O3 has 1 H at 0.98 Å and 4 Mg at 2.11 to 2.23 Å. O4 has 2 Si at 1.72 and 1.73 Å (122° apart) and 1 Mg at 2.16 Å. O5, O6 and O8 have 1 Si at 1.67 Å and 3 Mg at 2.03 to 2.29 Å. The shortest Mg–Mg distance is 2.86 Å, Si–Si 3.02 Å and Mg–Si 3.17 Å.", "DFT ends in this structure both from the starting structure and from a learned potential's guess.", "Formation energy: −2.423 eV per atom, from hcp Mg (space group P6_3/mmc), H₂ molecules, Si (space group Fd-3m) and O₂ molecules.", "Magnetism: no moments survive from a start with parallel spins.", "Band gap (revPBE): 4.23 eV, direct, at Γ."]}, "run_times": {"this_calculation": ["The learned potential PET-MAD, first guess at the structure, which DFT may not use (29 atoms): 25 s on 4 vCPUs (AMD EPYC).", "revPBE single point, 2 runs (29 atoms, 36 k-points, spin-polarised): 18 s each on 4 vCPUs (AMD EPYC).", "revPBE single point (29 atoms, 168 k-points): 17 s on 16 vCPUs (AMD EPYC).", "revPBE relaxation (29 atoms, 36 k-points, 7 steps): 8 s on 16 vCPUs (AMD EPYC).", "revPBE relaxation (29 atoms, 24 k-points, 7 steps): 13 s on 4 vCPUs (AMD EPYC).", "revPBE single point with band energies (29 atoms, 36 k-points, bands at 64 k-points): 25 s on 16 vCPUs (AMD EPYC).", "revPBE single point with band energies (29 atoms, 36 k-points, bands at 23 k-points): 27 s on 4 vCPUs (Intel Xeon).", "Together these used 20 vCPU-minutes."]}}